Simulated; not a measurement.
{"material": "amorphous Ga₂Ti₂O₇ on GaN", "family": "amorphous insulators on GaN and silicon carbide", "design": {"channel": "GaN", "host": "Ti", "guest": "Ga", "share": 0.5, "nitrogen": 0}, "what": "one periodic stack of amorphous Ga₂Ti₂O₇ and GaN(0001), with two interfaces", "formula": "Ga142Ti22H18N120O86", "method": "Quenched from the melt with the learned potential PET-MAD, and partly relaxed in r²SCAN with the channel's inner planes held. The barriers use this stack's line-up, HSE06 edges for the channel, and dielectric-dependent PBE0 edges for the vibrating glass. The channel is two mirrored halves, whose backs are capped with hydrogen and face each other across a gap.", "check_against_measurements": {"summary": "Barriers for holes were compared with 18 photoemission values from three groups, mostly of simple oxides on GaN. A change of insulator within one group's values was 0.63 eV off, against 1.03 eV for predicting no change, but among the metal oxides alone it was hardly better than predicting no change. Barriers for electrons failed the same check (1.6 eV off, no better than no change), and oxynitrides, the interface's own dipole and the other properties are unchecked.", "properties": {"barrier for holes": {"bar": "missed, with an error in a change of 0.63 eV, where 0.5 was allowed and predicting no change gives 1.03", "least_change_taken_as_resolved": "0.65 eV"}}, "failed": {"barrier for electrons": "an error in a change of 1.63 eV, against a bar of 0.50 and 1.60 for predicting no change"}}, "known_limit": "Against 12 measured cases on GaN and SiC, ten of this method's conduction edges were within about 0.8 eV, as often high as low. MgO's was about 3 eV too low, and that of an oxide of Al and Ti 1.5 eV too high. So a change in the barrier for electrons between insulators was no better than predicting none.", "caveats": ["By our own rule, a cell is partly crystallised if its cations' strongest Bragg peak is over half a perfect crystal's. Glassy ones have 0.15 to 0.4 of it, and some lie between.", "The hybrid's gaps of these glasses can miss those of real films by about 2 eV either way. Silica's is 9.9 eV against a measured 8.9 (Afanas'ev and Stesmans, 2000), and MgO's barriers on GaN are 2.3 eV for holes and 0.1 for electrons, against a measured 1.2 and 2.8 (Supardan and colleagues, 2019)."], "against_photoemission": "This very pair wasn't compared. In the check's Ga₂O₃ on GaN, the insulator's conduction edge over the channel's valence edge is 0.38 eV below one group's measured value, and the barrier for holes is within 0.1 eV of one group's measured value. In the check's TiO₂ on GaN, the insulator's conduction edge over the channel's valence edge is 0.53 eV above one group's measured value, and the barrier for holes is 0.34 eV above one group's measured value. This design may miss by another amount.", "quench_ps": 13.8, "partly_crystallised": false, "strongest_bragg_peak_of_the_cations": 0.438, "barriers_ev": {"electrons": 1.254, "holes": 0.953}, "r2scan_gap_at_one_k_point_ev": 2.421, "largest_force_left_ev_angstrom": 0.083, "structure_from_learned_potential": {"lattice_angstrom": [[9.567, 5.524, 0.0], [-9.567, 5.524, 0.0], [0.0, 0.0, 46.014]], "sites_fractional": [["Ga", 0.003, 0.5001, 0.6089], ["Ga", 0.1636, 0.8335, 0.6123], ["Ga", 0.9949, 0.9979, 0.6104], ["Ga", 0.163, 0.33, 0.6091], ["Ga", 0.3331, 0.6625, 0.6108], ["Ga", 0.3308, 0.1622, 0.6098], ["Ga", 0.4976, 0.4957, 0.6066], ["Ga", 0.6661, 0.8334, 0.6115], ["Ga", 0.4986, 0.9992, 0.6083], ["Ga", 0.6642, 0.3276, 0.6092], ["Ga", 0.831, 0.6604, 0.6093], ["Ga", 0.8314, 0.1666, 0.6084], ["N", 0.1704, 0.6711, 0.5965], ["N", 0.3287, 0.9946, 0.5959], ["N", 0.1645, 0.1633, 0.5962], ["N", 0.3305, 0.4962, 0.5952], ["N", 0.4987, 0.8299, 0.5967], ["N", 0.4967, 0.3278, 0.5951], ["N", 0.6672, 0.6674, 0.5962], ["N", 0.8299, 0.997, 0.5957], ["N", 0.665, 0.1648, 0.5944], ["N", 0.8325, 0.4948, 0.5956], ["N", 0.9967, 0.8304, 0.5967], ["N", 0.9983, 0.3329, 0.5948], ["Ga", 0.1679, 0.6683, 0.5539], ["Ga", 0.3321, 0.9987, 0.5535], ["Ga", 0.1665, 0.1662, 0.5536], ["Ga", 0.3324, 0.4996, 0.553], ["Ga", 0.5, 0.8325, 0.5539], ["Ga", 0.4994, 0.3318, 0.5529], ["Ga", 0.6676, 0.668, 0.5534], ["Ga", 0.8328, 0.9992, 0.5535], ["Ga", 0.6668, 0.1668, 0.5527], ["Ga", 0.8333, 0.499, 0.5533], ["Ga", 0.0002, 0.8332, 0.5539], ["Ga", 0.9997, 0.3334, 0.5529], ["N", 0.0, 0.5, 0.5394], ["N", 0.1667, 0.8333, 0.5394], ["N", 0.0, 0.0, 0.5394], ["N", 0.1667, 0.3333, 0.5394], ["N", 0.3333, 0.6667, 0.5394], ["N", 0.3333, 0.1667, 0.5394], ["N", 0.5, 0.5, 0.5394], ["N", 0.6667, 0.8333, 0.5394], ["N", 0.5, 0.0, 0.5394], ["N", 0.6667, 0.3333, 0.5394], ["N", 0.8333, 0.6667, 0.5394], ["N", 0.8333, 0.1667, 0.5394], ["Ga", 0.0, 0.5, 0.4969], ["Ga", 0.1667, 0.8333, 0.4969], ["Ga", 0.0, 0.0, 0.4969], ["Ga", 0.1667, 0.3333, 0.4969], ["Ga", 0.3333, 0.6667, 0.4969], ["Ga", 0.3333, 0.1667, 0.4969], ["Ga", 0.5, 0.5, 0.4969], ["Ga", 0.6667, 0.8333, 0.4969], ["Ga", 0.5, 0.0, 0.4969], ["Ga", 0.6667, 0.3333, 0.4969], ["Ga", 0.8333, 0.6667, 0.4969], ["Ga", 0.8333, 0.1667, 0.4969], ["N", 0.1667, 0.6667, 0.483], ["N", 0.3333, 1.0, 0.483], ["N", 0.1667, 0.1667, 0.483], ["N", 0.3333, 0.5, 0.483], ["N", 0.5, 0.8333, 0.483], ["N", 0.5, 0.3333, 0.483], ["N", 0.6667, 0.6667, 0.483], ["N", 0.8333, 1.0, 0.483], ["N", 0.6667, 0.1667, 0.483], ["N", 0.8333, 0.5, 0.483], ["N", 0.0, 0.8333, 0.483], ["N", 1.0, 0.3333, 0.483], ["Ga", 0.1667, 0.6667, 0.4404], ["Ga", 0.3333, 1.0, 0.4404], ["Ga", 0.1667, 0.1667, 0.4404], ["Ga", 0.3333, 0.5, 0.4404], ["Ga", 0.5, 0.8333, 0.4404], ["Ga", 0.5, 0.3333, 0.4404], ["Ga", 0.6667, 0.6667, 0.4404], ["Ga", 0.8333, 1.0, 0.4404], ["Ga", 0.6667, 0.1667, 0.4404], ["Ga", 0.8333, 0.5, 0.4404], ["Ga", 0.0, 0.8333, 0.4404], ["Ga", 1.0, 0.3333, 0.4404], ["N", 0.0, 0.5, 0.4265], ["N", 0.1667, 0.8333, 0.4265], ["N", 0.0, 0.0, 0.4265], ["N", 0.1667, 0.3333, 0.4265], ["N", 0.3333, 0.6667, 0.4265], ["N", 0.3333, 0.1667, 0.4265], ["N", 0.5, 0.5, 0.4265], ["N", 0.6667, 0.8333, 0.4265], ["N", 0.5, 0.0, 0.4265], ["N", 0.6667, 0.3333, 0.4265], ["N", 0.8333, 0.6667, 0.4265], ["N", 0.8333, 0.1667, 0.4265], ["Ga", 0.0, 0.5, 0.384], ["Ga", 0.1667, 0.8333, 0.384], ["Ga", 0.0, 0.0, 0.384], ["Ga", 0.1667, 0.3333, 0.384], ["Ga", 0.3333, 0.6667, 0.384], ["Ga", 0.3333, 0.1667, 0.384], ["Ga", 0.5, 0.5, 0.384], ["Ga", 0.6667, 0.8333, 0.384], ["Ga", 0.5, 0.0, 0.384], ["Ga", 0.6667, 0.3333, 0.384], ["Ga", 0.8333, 0.6667, 0.384], ["Ga", 0.8333, 0.1667, 0.384], ["N", 0.1667, 0.6667, 0.3701], ["N", 0.3333, 1.0, 0.3701], ["N", 0.1667, 0.1667, 0.3701], ["N", 0.3333, 0.5, 0.3701], ["N", 0.5, 0.8333, 0.3701], ["N", 0.5, 0.3333, 0.3701], ["N", 0.6667, 0.6667, 0.3701], ["N", 0.8333, 1.0, 0.3701], ["N", 0.6667, 0.1667, 0.3701], ["N", 0.8333, 0.5, 0.3701], ["N", 0.0, 0.8333, 0.3701], ["N", 1.0, 0.3333, 0.3701], ["H", 0.3333, 1.0, 0.3479], ["H", 0.1667, 0.1667, 0.3479], ["H", 0.3333, 0.5, 0.3479], ["H", 0.5, 0.8333, 0.3479], ["H", 0.6667, 0.6667, 0.3479], ["H", 0.6667, 0.1667, 0.3479], ["H", 0.8333, 0.5, 0.3479], ["H", 0.0, 0.8333, 0.3479], ["H", 1.0, 0.3333, 0.3479], ["Ga", 0.9949, 0.4985, 0.0029], ["Ga", 0.1663, 0.8372, 0.0003], ["Ga", 0.0005, 0.0019, 0.9984], ["Ga", 0.1616, 0.3347, 0.9976], ["Ga", 0.3249, 0.6638, 0.9997], ["Ga", 0.3351, 0.1661, 0.9997], ["Ga", 0.4976, 0.4996, 0.0003], ["Ga", 0.6697, 0.832, 0.9982], ["Ga", 0.4974, 0.9967, 0.0004], ["Ga", 0.6637, 0.3313, 0.0022], ["Ga", 0.8339, 0.6681, 0.0], ["Ga", 0.8338, 0.1657, 0.0015], ["N", 0.1619, 0.6682, 0.0146], ["N", 0.334, 0.0005, 0.015], ["N", 0.167, 0.1692, 0.012], ["N", 0.3288, 0.4992, 0.0128], ["N", 0.4992, 0.8284, 0.0121], ["N", 0.4979, 0.3336, 0.0143], ["N", 0.6652, 0.6654, 0.0136], ["N", 0.834, 0.999, 0.0135], ["N", 0.6645, 0.1625, 0.0145], ["N", 0.8287, 0.5004, 0.0148], ["N", 0.0002, 0.8372, 0.0138], ["N", 0.9988, 0.3329, 0.0152], ["Ga", 0.1665, 0.6676, 0.0567], ["Ga", 0.3335, 0.0003, 0.0567], ["Ga", 0.1666, 0.1671, 0.0554], ["Ga", 0.3322, 0.4995, 0.0558], ["Ga", 0.5004, 0.8325, 0.0556], ["Ga", 0.4993, 0.3332, 0.0566], ["Ga", 0.6666, 0.6667, 0.056], ["Ga", 0.8337, 0.9994, 0.0561], ["Ga", 0.6664, 0.1657, 0.0568], ["Ga", 0.8327, 0.5006, 0.057], ["Ga", 0.0004, 0.8344, 0.0562], ["Ga", 0.0005, 0.333, 0.0569], ["N", 0.0, 0.5, 0.0704], ["N", 0.1667, 0.8333, 0.0704], ["N", 0.0, 0.0, 0.0704], ["N", 0.1667, 0.3333, 0.0704], ["N", 0.3333, 0.6667, 0.0704], ["N", 0.3333, 0.1667, 0.0704], ["N", 0.5, 0.5, 0.0704], ["N", 0.6667, 0.8333, 0.0704], ["N", 0.5, 0.0, 0.0704], ["N", 0.6667, 0.3333, 0.0704], ["N", 0.8333, 0.6667, 0.0704], ["N", 0.8333, 0.1667, 0.0704], ["Ga", 0.0, 0.5, 0.1129], ["Ga", 0.1667, 0.8333, 0.1129], ["Ga", 0.0, 0.0, 0.1129], ["Ga", 0.1667, 0.3333, 0.1129], ["Ga", 0.3333, 0.6667, 0.1129], ["Ga", 0.3333, 0.1667, 0.1129], ["Ga", 0.5, 0.5, 0.1129], ["Ga", 0.6667, 0.8333, 0.1129], ["Ga", 0.5, 0.0, 0.1129], ["Ga", 0.6667, 0.3333, 0.1129], ["Ga", 0.8333, 0.6667, 0.1129], ["Ga", 0.8333, 0.1667, 0.1129], ["N", 0.1667, 0.6667, 0.1268], ["N", 0.3333, 1.0, 0.1268], ["N", 0.1667, 0.1667, 0.1268], ["N", 0.3333, 0.5, 0.1268], ["N", 0.5, 0.8333, 0.1268], ["N", 0.5, 0.3333, 0.1268], ["N", 0.6667, 0.6667, 0.1268], ["N", 0.8333, 1.0, 0.1268], ["N", 0.6667, 0.1667, 0.1268], ["N", 0.8333, 0.5, 0.1268], ["N", 0.0, 0.8333, 0.1268], ["N", 1.0, 0.3333, 0.1268], ["Ga", 0.1667, 0.6667, 0.1693], ["Ga", 0.3333, 1.0, 0.1693], ["Ga", 0.1667, 0.1667, 0.1693], ["Ga", 0.3333, 0.5, 0.1693], ["Ga", 0.5, 0.8333, 0.1693], ["Ga", 0.5, 0.3333, 0.1693], ["Ga", 0.6667, 0.6667, 0.1693], ["Ga", 0.8333, 1.0, 0.1693], ["Ga", 0.6667, 0.1667, 0.1693], ["Ga", 0.8333, 0.5, 0.1693], ["Ga", 0.0, 0.8333, 0.1693], ["Ga", 1.0, 0.3333, 0.1693], ["N", 0.0, 0.5, 0.1832], ["N", 0.1667, 0.8333, 0.1832], ["N", 0.0, 0.0, 0.1832], ["N", 0.1667, 0.3333, 0.1832], ["N", 0.3333, 0.6667, 0.1832], ["N", 0.3333, 0.1667, 0.1832], ["N", 0.5, 0.5, 0.1832], ["N", 0.6667, 0.8333, 0.1832], ["N", 0.5, 0.0, 0.1832], ["N", 0.6667, 0.3333, 0.1832], ["N", 0.8333, 0.6667, 0.1832], ["N", 0.8333, 0.1667, 0.1832], ["Ga", 0.0, 0.5, 0.2258], ["Ga", 0.1667, 0.8333, 0.2258], ["Ga", 0.0, 0.0, 0.2258], ["Ga", 0.1667, 0.3333, 0.2258], ["Ga", 0.3333, 0.6667, 0.2258], ["Ga", 0.3333, 0.1667, 0.2258], ["Ga", 0.5, 0.5, 0.2258], ["Ga", 0.6667, 0.8333, 0.2258], ["Ga", 0.5, 0.0, 0.2258], ["Ga", 0.6667, 0.3333, 0.2258], ["Ga", 0.8333, 0.6667, 0.2258], ["Ga", 0.8333, 0.1667, 0.2258], ["N", 0.1667, 0.6667, 0.2397], ["N", 0.3333, 1.0, 0.2397], ["N", 0.1667, 0.1667, 0.2397], ["N", 0.3333, 0.5, 0.2397], ["N", 0.5, 0.8333, 0.2397], ["N", 0.5, 0.3333, 0.2397], ["N", 0.6667, 0.6667, 0.2397], ["N", 0.8333, 1.0, 0.2397], ["N", 0.6667, 0.1667, 0.2397], ["N", 0.8333, 0.5, 0.2397], ["N", 0.0, 0.8333, 0.2397], ["N", 1.0, 0.3333, 0.2397], ["H", 0.3333, 1.0, 0.2619], ["H", 0.1667, 0.1667, 0.2619], ["H", 0.3333, 0.5, 0.2619], ["H", 0.5, 0.8333, 0.2619], ["H", 0.6667, 0.6667, 0.2619], ["H", 0.6667, 0.1667, 0.2619], ["H", 0.8333, 0.5, 0.2619], ["H", 0.0, 0.8333, 0.2619], ["H", 1.0, 0.3333, 0.2619], ["O", 0.64, 0.6894, 0.7706], ["O", 0.9849, 0.5732, 0.812], ["Ga", 0.8805, 0.0246, 0.8733], ["Ti", 0.0414, 0.0206, 0.8047], ["Ti", 0.2664, 0.4738, 0.7337], ["O", 0.2501, 0.8877, 0.7463], ["Ga", 0.939, 0.8993, 0.7403], ["O", 0.6656, 0.6485, 0.6875], ["O", 0.3369, 0.0842, 0.7022], ["O", 0.4783, 0.9821, 0.9601], ["O", 0.1072, 0.3975, 0.7528], ["O", 0.8642, 0.3429, 0.7484], ["Ga", 0.0503, 0.7401, 0.8878], ["Ti", 0.8112, 0.2986, 0.9434], ["O", 0.4932, 0.2012, 0.8087], ["O", 0.3488, 0.158, 0.96], ["O", 0.1352, 0.3279, 0.6484], ["O", 0.5106, 0.7559, 0.7032], ["Ti", 0.4838, 0.1543, 0.6734], ["O", 0.9976, 0.336, 0.6935], ["Ti", 0.1144, 0.5287, 0.9363], ["O", 0.8189, 0.0282, 0.6909], ["O", 0.0053, 0.2816, 0.804], ["O", 0.6303, 0.714, 0.8483], ["Ti", 0.335, 0.8371, 0.9366], ["O", 0.3603, 0.7107, 0.8555], ["Ga", 0.1558, 0.4834, 0.6695], ["O", 0.1964, 0.5284, 0.8064], ["O", 0.5172, 0.5005, 0.6466], ["O", 0.4249, 0.7794, 0.9134], ["Ti", 0.4405, 0.0007, 0.7328], ["O", 0.0644, 0.5936, 0.7588], ["Ga", 0.7492, 0.7151, 0.876], ["Ti", 0.5312, 0.4839, 0.9242], ["O", 0.27, 0.6587, 0.9604], ["O", 0.732, 0.5911, 0.8083], ["O", 0.9309, 0.3976, 0.9127], ["O", 0.9875, 0.0037, 0.6505], ["Ti", 0.3288, 0.2717, 0.7066], ["O", 0.183, 0.4697, 0.9055], ["O", 0.8387, 0.8764, 0.8975], ["Ti", 0.0003, 0.4644, 0.7218], ["O", 0.5897, 0.0059, 0.823], ["O", 0.323, 0.127, 0.6496], ["O", 0.0434, 0.5387, 0.6481], ["O", 0.6547, 0.8388, 0.6527], ["Ga", 0.8287, 0.5405, 0.8335], ["Ti", 0.6424, 0.4853, 0.6692], ["O", 0.669, 0.4513, 0.75], ["O", 0.9737, 0.0216, 0.7688], ["O", 0.964, 0.4714, 0.9632], ["O", 0.3854, 0.6197, 0.7555], ["O", 0.6814, 0.9558, 0.8725], ["O", 0.0895, 0.8918, 0.7994], ["O", 0.9364, 0.7436, 0.7552], ["O", 0.6352, 0.3205, 0.6491], ["O", 0.1492, 0.1681, 0.6915], ["Ga", 0.2692, 0.3061, 0.8838], ["O", 0.5255, 0.3178, 0.9133], ["O", 0.8754, 0.6554, 0.8673], ["O", 0.6603, 0.17, 0.919], ["O", 0.8614, 0.6992, 0.9608], ["Ti", 0.6347, 0.1936, 0.8253], ["O", 0.8257, 0.6215, 0.6495], ["O", 0.5029, 0.8868, 0.7529], ["O", 0.9439, 0.0023, 0.8389], ["O", 0.3413, 0.9997, 0.9162], ["Ti", 0.84, 0.8179, 0.9383], ["Ti", 0.4812, 0.6339, 0.6761], ["O", 0.0123, 0.0129, 0.9558], ["O", 0.9549, 0.17, 0.9009], ["O", 0.4072, 0.4506, 0.8129], ["Ga", 0.7576, 0.6156, 0.7675], ["O", 0.1888, 0.8703, 0.9607], ["Ti", 0.1173, 0.7767, 0.7715], ["O", 0.5282, 0.1504, 0.7528], ["O", 0.204, 0.1986, 0.8075], ["O", 0.5073, 0.7509, 0.8074], ["O", 0.6855, 0.3772, 0.8492], ["O", 0.1352, 0.343, 0.9578], ["O", 0.1405, 0.6839, 0.9159], ["O", 0.059, 0.5187, 0.8602], ["O", 0.8318, 0.2374, 0.8602], ["O", 0.5234, 0.334, 0.6932], ["O", 0.7745, 0.3145, 0.7984], ["Ga", 0.6667, 0.0223, 0.669], ["O", 0.7181, 0.8409, 0.9592], ["Ga", 0.986, 0.1815, 0.6723], ["Ti", 0.9881, 0.4223, 0.7845], ["O", 0.847, 0.1769, 0.961], ["Ga", 0.5386, 0.282, 0.8748], ["Ga", 0.6907, 0.3108, 0.7616], ["O", 0.0487, 0.8684, 0.9129], ["Ga", 0.5785, 0.7682, 0.7417], ["O", 0.1277, 0.8356, 0.6538], ["Ga", 0.5742, 0.6209, 0.8096], ["Ga", 0.053, 0.1839, 0.9352], ["Ti", 0.1814, 0.3634, 0.817], ["Ga", 0.5001, 0.1571, 0.9401], ["O", 0.3056, 0.3206, 0.7408], ["O", 0.8244, 0.1608, 0.6479], ["O", 0.5166, 0.0245, 0.6477], ["O", 0.9389, 0.5648, 0.7017], ["Ti", 0.1925, 0.0042, 0.9338], ["O", 0.3382, 0.6274, 0.6506], ["O", 0.4918, 0.4964, 0.9603], ["Ti", 0.1701, 0.6675, 0.8341], ["O", 0.4155, 0.4924, 0.895], ["O", 0.5645, 0.0674, 0.6984], ["O", 0.5383, 0.1227, 0.8645], ["Ti", 0.5471, 0.8442, 0.8424], ["Ga", 0.6791, 0.1131, 0.8834], ["Ga", 0.3824, 0.7496, 0.7808], ["O", 0.6934, 0.6335, 0.9137], ["O", 0.1984, 0.178, 0.9136], ["Ga", 0.1413, 0.0065, 0.6728], ["O", 0.9815, 0.8883, 0.6998], ["O", 0.6615, 0.3067, 0.9622], ["Ti", 0.9989, 0.3556, 0.8779], ["O", 0.2579, 0.7829, 0.7994], ["O", 0.1994, 0.5654, 0.7071], ["O", 0.7599, 0.8389, 0.7263], ["O", 0.361, 0.4613, 0.695], ["O", 0.1544, 0.332, 0.8576], ["Ga", 0.3889, 0.2771, 0.8183], ["Ti", 0.8033, 0.8555, 0.6865], ["Ga", 0.3461, 0.6215, 0.8907], ["O", 0.3762, 0.263, 0.8595], ["O", 0.1588, 0.7936, 0.8554], ["Ga", 0.994, 0.6571, 0.6675]]}, "structure_after_r2scan": {"lattice_angstrom": [[9.567, 5.524, 0.0], [-9.567, 5.524, 0.0], [0.0, 0.0, 46.014]], "sites_fractional": [["Ga", 0.0032, 0.5005, 0.6091], ["Ga", 0.1644, 0.8344, 0.6121], ["Ga", 0.994, 0.9963, 0.6109], ["Ga", 0.1627, 0.3301, 0.6093], ["Ga", 0.3335, 0.6633, 0.6109], ["Ga", 0.3315, 0.1634, 0.6092], ["Ga", 0.4978, 0.496, 0.6069], ["Ga", 0.6658, 0.8338, 0.6116], ["Ga", 0.4986, 0.0001, 0.6084], ["Ga", 0.6645, 0.3285, 0.6092], ["Ga", 0.8316, 0.6605, 0.6096], ["Ga", 0.8317, 0.1674, 0.6088], ["N", 0.1708, 0.6713, 0.5965], ["N", 0.3292, 0.9954, 0.5957], ["N", 0.1632, 0.1628, 0.5964], ["N", 0.3307, 0.4966, 0.5954], ["N", 0.4988, 0.8307, 0.5967], ["N", 0.4977, 0.3292, 0.5949], ["N", 0.6676, 0.6677, 0.5965], ["N", 0.8302, 0.9977, 0.596], ["N", 0.6655, 0.1655, 0.5946], ["N", 0.8331, 0.4955, 0.5957], ["N", 0.9969, 0.8302, 0.5967], ["N", 0.9983, 0.3334, 0.595], ["Ga", 0.168, 0.6684, 0.5539], ["Ga", 0.3322, 0.9987, 0.5535], ["Ga", 0.166, 0.1661, 0.5538], ["Ga", 0.3324, 0.4996, 0.5532], ["Ga", 0.5, 0.8327, 0.5539], ["Ga", 0.4997, 0.3322, 0.5529], ["Ga", 0.6678, 0.6681, 0.5536], ["Ga", 0.8329, 0.9994, 0.5537], ["Ga", 0.6669, 0.1669, 0.5529], ["Ga", 0.8334, 0.4992, 0.5533], ["Ga", 0.0001, 0.8332, 0.554], ["Ga", 0.9996, 0.3335, 0.5531], ["N", 0.0, 0.5, 0.5394], ["N", 0.1667, 0.8333, 0.5394], ["N", 0.0, 0.0, 0.5394], ["N", 0.1667, 0.3333, 0.5394], ["N", 0.3333, 0.6667, 0.5394], ["N", 0.3333, 0.1667, 0.5394], ["N", 0.5, 0.5, 0.5394], ["N", 0.6667, 0.8333, 0.5394], ["N", 0.5, 0.0, 0.5394], ["N", 0.6667, 0.3333, 0.5394], ["N", 0.8333, 0.6667, 0.5394], ["N", 0.8333, 0.1667, 0.5394], ["Ga", 0.0, 0.5, 0.4969], ["Ga", 0.1667, 0.8333, 0.4969], ["Ga", 0.0, 0.0, 0.4969], ["Ga", 0.1667, 0.3333, 0.4969], ["Ga", 0.3333, 0.6667, 0.4969], ["Ga", 0.3333, 0.1667, 0.4969], ["Ga", 0.5, 0.5, 0.4969], ["Ga", 0.6667, 0.8333, 0.4969], ["Ga", 0.5, 0.0, 0.4969], ["Ga", 0.6667, 0.3333, 0.4969], ["Ga", 0.8333, 0.6667, 0.4969], ["Ga", 0.8333, 0.1667, 0.4969], ["N", 0.1667, 0.6667, 0.483], ["N", 0.3333, 1.0, 0.483], ["N", 0.1667, 0.1667, 0.483], ["N", 0.3333, 0.5, 0.483], ["N", 0.5, 0.8333, 0.483], ["N", 0.5, 0.3333, 0.483], ["N", 0.6667, 0.6667, 0.483], ["N", 0.8333, 1.0, 0.483], ["N", 0.6667, 0.1667, 0.483], ["N", 0.8333, 0.5, 0.483], ["N", 0.0, 0.8333, 0.483], ["N", 1.0, 0.3333, 0.483], ["Ga", 0.1667, 0.6667, 0.4404], ["Ga", 0.3333, 1.0, 0.4404], ["Ga", 0.1667, 0.1667, 0.4404], ["Ga", 0.3333, 0.5, 0.4404], ["Ga", 0.5, 0.8333, 0.4404], ["Ga", 0.5, 0.3333, 0.4404], ["Ga", 0.6667, 0.6667, 0.4404], ["Ga", 0.8333, 1.0, 0.4404], ["Ga", 0.6667, 0.1667, 0.4404], ["Ga", 0.8333, 0.5, 0.4404], ["Ga", 0.0, 0.8333, 0.4404], ["Ga", 1.0, 0.3333, 0.4404], ["N", 0.0, 0.5, 0.4265], ["N", 0.1667, 0.8333, 0.4265], ["N", 0.0, 0.0, 0.4265], ["N", 0.1667, 0.3333, 0.4265], ["N", 0.3333, 0.6667, 0.4265], ["N", 0.3333, 0.1667, 0.4265], ["N", 0.5, 0.5, 0.4265], ["N", 0.6667, 0.8333, 0.4265], ["N", 0.5, 0.0, 0.4265], ["N", 0.6667, 0.3333, 0.4265], ["N", 0.8333, 0.6667, 0.4265], ["N", 0.8333, 0.1667, 0.4265], ["Ga", 0.0, 0.5, 0.384], ["Ga", 0.1667, 0.8333, 0.384], ["Ga", 0.0, 0.0, 0.384], ["Ga", 0.1667, 0.3333, 0.384], ["Ga", 0.3333, 0.6667, 0.384], ["Ga", 0.3333, 0.1667, 0.384], ["Ga", 0.5, 0.5, 0.384], ["Ga", 0.6667, 0.8333, 0.384], ["Ga", 0.5, 0.0, 0.384], ["Ga", 0.6667, 0.3333, 0.384], ["Ga", 0.8333, 0.6667, 0.384], ["Ga", 0.8333, 0.1667, 0.384], ["N", 0.1667, 0.6667, 0.3701], ["N", 0.3333, 1.0, 0.3701], ["N", 0.1667, 0.1667, 0.3701], ["N", 0.3333, 0.5, 0.3701], ["N", 0.5, 0.8333, 0.3701], ["N", 0.5, 0.3333, 0.3701], ["N", 0.6667, 0.6667, 0.3701], ["N", 0.8333, 1.0, 0.3701], ["N", 0.6667, 0.1667, 0.3701], ["N", 0.8333, 0.5, 0.3701], ["N", 0.0, 0.8333, 0.3701], ["N", 1.0, 0.3333, 0.3701], ["H", 0.3333, 1.0, 0.3479], ["H", 0.1667, 0.1667, 0.3479], ["H", 0.3333, 0.5, 0.3479], ["H", 0.5, 0.8333, 0.3479], ["H", 0.6667, 0.6667, 0.3479], ["H", 0.6667, 0.1667, 0.3479], ["H", 0.8333, 0.5, 0.3479], ["H", 0.0, 0.8333, 0.3479], ["H", 1.0, 0.3333, 0.3479], ["Ga", 0.9984, 0.501, 0.0029], ["Ga", 0.17, 0.8395, 0.0001], ["Ga", 0.0042, 0.0046, 0.9984], ["Ga", 0.1648, 0.3368, 0.998], ["Ga", 0.3287, 0.6666, 0.9999], ["Ga", 0.3391, 0.1682, 0.9998], ["Ga", 0.5011, 0.5018, 0.0003], ["Ga", 0.6732, 0.8346, 0.9983], ["Ga", 0.5008, 0.9994, 0.0006], ["Ga", 0.6675, 0.3341, 0.0021], ["Ga", 0.8376, 0.6712, 0.0], ["Ga", 0.8366, 0.1682, 0.0015], ["N", 0.1652, 0.6704, 0.0146], ["N", 0.3374, 0.0024, 0.0151], ["N", 0.1707, 0.1714, 0.0122], ["N", 0.3323, 0.5015, 0.0128], ["N", 0.5026, 0.8308, 0.0123], ["N", 0.5016, 0.3361, 0.0143], ["N", 0.6686, 0.6679, 0.0137], ["N", 0.8374, 0.0016, 0.0135], ["N", 0.6678, 0.1653, 0.0146], ["N", 0.8322, 0.5032, 0.0147], ["N", 0.004, 0.8401, 0.0139], ["N", 0.0019, 0.3352, 0.0152], ["Ga", 0.1667, 0.6679, 0.0567], ["Ga", 0.3338, 0.0004, 0.0567], ["Ga", 0.167, 0.1674, 0.0554], ["Ga", 0.3326, 0.4998, 0.0558], ["Ga", 0.5008, 0.8328, 0.0557], ["Ga", 0.4997, 0.3335, 0.0565], ["Ga", 0.6671, 0.667, 0.056], ["Ga", 0.8341, 0.9998, 0.0561], ["Ga", 0.6666, 0.166, 0.0568], ["Ga", 0.833, 0.5009, 0.0569], ["Ga", 0.0009, 0.8348, 0.0561], ["Ga", 0.0007, 0.3333, 0.0569], ["N", 0.0, 0.5, 0.0704], ["N", 0.1667, 0.8333, 0.0704], ["N", 0.0, 0.0, 0.0704], ["N", 0.1667, 0.3333, 0.0704], ["N", 0.3333, 0.6667, 0.0704], ["N", 0.3333, 0.1667, 0.0704], ["N", 0.5, 0.5, 0.0704], ["N", 0.6667, 0.8333, 0.0704], ["N", 0.5, 0.0, 0.0704], ["N", 0.6667, 0.3333, 0.0704], ["N", 0.8333, 0.6667, 0.0704], ["N", 0.8333, 0.1667, 0.0704], ["Ga", 0.0, 0.5, 0.1129], ["Ga", 0.1667, 0.8333, 0.1129], ["Ga", 0.0, 0.0, 0.1129], ["Ga", 0.1667, 0.3333, 0.1129], ["Ga", 0.3333, 0.6667, 0.1129], ["Ga", 0.3333, 0.1667, 0.1129], ["Ga", 0.5, 0.5, 0.1129], ["Ga", 0.6667, 0.8333, 0.1129], ["Ga", 0.5, 0.0, 0.1129], ["Ga", 0.6667, 0.3333, 0.1129], ["Ga", 0.8333, 0.6667, 0.1129], ["Ga", 0.8333, 0.1667, 0.1129], ["N", 0.1667, 0.6667, 0.1268], ["N", 0.3333, 1.0, 0.1268], ["N", 0.1667, 0.1667, 0.1268], ["N", 0.3333, 0.5, 0.1268], ["N", 0.5, 0.8333, 0.1268], ["N", 0.5, 0.3333, 0.1268], ["N", 0.6667, 0.6667, 0.1268], ["N", 0.8333, 1.0, 0.1268], ["N", 0.6667, 0.1667, 0.1268], ["N", 0.8333, 0.5, 0.1268], ["N", 0.0, 0.8333, 0.1268], ["N", 1.0, 0.3333, 0.1268], ["Ga", 0.1667, 0.6667, 0.1693], ["Ga", 0.3333, 1.0, 0.1693], ["Ga", 0.1667, 0.1667, 0.1693], ["Ga", 0.3333, 0.5, 0.1693], ["Ga", 0.5, 0.8333, 0.1693], ["Ga", 0.5, 0.3333, 0.1693], ["Ga", 0.6667, 0.6667, 0.1693], ["Ga", 0.8333, 1.0, 0.1693], ["Ga", 0.6667, 0.1667, 0.1693], ["Ga", 0.8333, 0.5, 0.1693], ["Ga", 0.0, 0.8333, 0.1693], ["Ga", 1.0, 0.3333, 0.1693], ["N", 0.0, 0.5, 0.1832], ["N", 0.1667, 0.8333, 0.1832], ["N", 0.0, 0.0, 0.1832], ["N", 0.1667, 0.3333, 0.1832], ["N", 0.3333, 0.6667, 0.1832], ["N", 0.3333, 0.1667, 0.1832], ["N", 0.5, 0.5, 0.1832], ["N", 0.6667, 0.8333, 0.1832], ["N", 0.5, 0.0, 0.1832], ["N", 0.6667, 0.3333, 0.1832], ["N", 0.8333, 0.6667, 0.1832], ["N", 0.8333, 0.1667, 0.1832], ["Ga", 0.0, 0.5, 0.2258], ["Ga", 0.1667, 0.8333, 0.2258], ["Ga", 0.0, 0.0, 0.2258], ["Ga", 0.1667, 0.3333, 0.2258], ["Ga", 0.3333, 0.6667, 0.2258], ["Ga", 0.3333, 0.1667, 0.2258], ["Ga", 0.5, 0.5, 0.2258], ["Ga", 0.6667, 0.8333, 0.2258], ["Ga", 0.5, 0.0, 0.2258], ["Ga", 0.6667, 0.3333, 0.2258], ["Ga", 0.8333, 0.6667, 0.2258], ["Ga", 0.8333, 0.1667, 0.2258], ["N", 0.1667, 0.6667, 0.2397], ["N", 0.3333, 1.0, 0.2397], ["N", 0.1667, 0.1667, 0.2397], ["N", 0.3333, 0.5, 0.2397], ["N", 0.5, 0.8333, 0.2397], ["N", 0.5, 0.3333, 0.2397], ["N", 0.6667, 0.6667, 0.2397], ["N", 0.8333, 1.0, 0.2397], ["N", 0.6667, 0.1667, 0.2397], ["N", 0.8333, 0.5, 0.2397], ["N", 0.0, 0.8333, 0.2397], ["N", 1.0, 0.3333, 0.2397], ["H", 0.3333, 1.0, 0.2619], ["H", 0.1667, 0.1667, 0.2619], ["H", 0.3333, 0.5, 0.2619], ["H", 0.5, 0.8333, 0.2619], ["H", 0.6667, 0.6667, 0.2619], ["H", 0.6667, 0.1667, 0.2619], ["H", 0.8333, 0.5, 0.2619], ["H", 0.0, 0.8333, 0.2619], ["H", 1.0, 0.3333, 0.2619], ["O", 0.6592, 0.6973, 0.7723], ["O", 0.0014, 0.5788, 0.8129], ["Ga", 0.8945, 0.0309, 0.8735], ["Ti", 0.0561, 0.0297, 0.8048], ["Ti", 0.2742, 0.4704, 0.7334], ["O", 0.2667, 0.8985, 0.7463], ["Ga", 0.9475, 0.9012, 0.7409], ["O", 0.6713, 0.6513, 0.6868], ["O", 0.3268, 0.084, 0.6997], ["O", 0.4889, 0.9885, 0.9603], ["O", 0.118, 0.4031, 0.7538], ["O", 0.8787, 0.3589, 0.7497], ["Ga", 0.0637, 0.7463, 0.8883], ["Ti", 0.8217, 0.3057, 0.9434], ["O", 0.5037, 0.2058, 0.8087], ["O", 0.3583, 0.1614, 0.9603], ["O", 0.1332, 0.3297, 0.6484], ["O", 0.5172, 0.7527, 0.7047], ["Ti", 0.4795, 0.1517, 0.6736], ["O", 0.0004, 0.3407, 0.6944], ["Ti", 0.124, 0.5335, 0.9364], ["O", 0.8186, 0.0274, 0.6913], ["O", 0.0248, 0.3041, 0.806], ["O", 0.6469, 0.7219, 0.8492], ["Ti", 0.3468, 0.8424, 0.9369], ["O", 0.3765, 0.7235, 0.8566], ["Ga", 0.1611, 0.4878, 0.6692], ["O", 0.2327, 0.5499, 0.8066], ["O", 0.5174, 0.4997, 0.6469], ["O", 0.4377, 0.7834, 0.9144], ["Ti", 0.4587, 0.9906, 0.7356], ["O", 0.0877, 0.6059, 0.7597], ["Ga", 0.7651, 0.721, 0.8766], ["Ti", 0.5432, 0.4894, 0.9244], ["O", 0.2787, 0.6643, 0.9606], ["O", 0.7498, 0.5972, 0.8096], ["O", 0.946, 0.4032, 0.9129], ["O", 0.9828, 0.9936, 0.6511], ["Ti", 0.3277, 0.2719, 0.7049], ["O", 0.1981, 0.4773, 0.9062], ["O", 0.8523, 0.8832, 0.898], ["Ti", 0.0145, 0.4747, 0.7219], ["O", 0.6072, 0.0138, 0.823], ["O", 0.3259, 0.1339, 0.6488], ["O", 0.045, 0.5395, 0.6484], ["O", 0.6529, 0.838, 0.6529], ["Ga", 0.8436, 0.5424, 0.8344], ["Ti", 0.6426, 0.4828, 0.6692], ["O", 0.6775, 0.4554, 0.7512], ["O", 0.9829, 0.0251, 0.7695], ["O", 0.9721, 0.477, 0.9633], ["O", 0.4002, 0.6099, 0.7558], ["O", 0.6968, 0.9639, 0.8728], ["O", 0.111, 0.9061, 0.8], ["O", 0.9514, 0.7499, 0.7568], ["O", 0.636, 0.3223, 0.649], ["O", 0.1456, 0.1713, 0.6905], ["Ga", 0.2837, 0.3115, 0.8841], ["O", 0.5355, 0.3226, 0.9135], ["O", 0.8893, 0.658, 0.8684], ["O", 0.6724, 0.1782, 0.9187], ["O", 0.8701, 0.7054, 0.961], ["Ti", 0.6455, 0.1983, 0.8252], ["O", 0.8284, 0.6198, 0.6497], ["O", 0.5062, 0.8738, 0.7555], ["O", 0.9603, 0.0109, 0.8391], ["O", 0.3529, 0.0045, 0.9165], ["Ti", 0.8465, 0.8233, 0.9387], ["Ti", 0.488, 0.6394, 0.676], ["O", 0.0199, 0.0177, 0.9561], ["O", 0.972, 0.1776, 0.9007], ["O", 0.4257, 0.459, 0.8143], ["Ga", 0.7729, 0.6196, 0.7688], ["O", 0.1976, 0.8736, 0.9608], ["Ti", 0.137, 0.7896, 0.7722], ["O", 0.5508, 0.1466, 0.7539], ["O", 0.2175, 0.2111, 0.8075], ["O", 0.521, 0.754, 0.8084], ["O", 0.6979, 0.3807, 0.8499], ["O", 0.142, 0.3469, 0.9581], ["O", 0.1537, 0.6907, 0.9161], ["O", 0.0805, 0.5279, 0.8606], ["O", 0.8482, 0.2458, 0.8609], ["O", 0.525, 0.3308, 0.6935], ["O", 0.7868, 0.3234, 0.7992], ["Ga", 0.666, 0.0209, 0.6692], ["O", 0.7237, 0.8445, 0.9594], ["Ga", 0.9857, 0.1851, 0.6732], ["Ti", 0.9991, 0.433, 0.7843], ["O", 0.853, 0.1821, 0.9613], ["Ga", 0.5501, 0.2855, 0.8751], ["Ga", 0.7002, 0.3151, 0.7626], ["O", 0.0624, 0.8756, 0.9128], ["Ga", 0.5889, 0.7655, 0.7434], ["O", 0.132, 0.8379, 0.6534], ["Ga", 0.5938, 0.6291, 0.8111], ["Ga", 0.0665, 0.1896, 0.9352], ["Ti", 0.202, 0.3766, 0.8176], ["Ga", 0.5109, 0.1628, 0.9401], ["O", 0.3048, 0.3138, 0.7399], ["O", 0.8249, 0.1612, 0.6484], ["O", 0.5176, 0.0263, 0.6478], ["O", 0.9562, 0.5788, 0.7027], ["Ti", 0.2039, 0.0093, 0.9338], ["O", 0.3412, 0.6307, 0.6509], ["O", 0.502, 0.501, 0.9604], ["Ti", 0.1874, 0.6808, 0.8351], ["O", 0.4297, 0.4987, 0.8949], ["O", 0.5585, 0.0583, 0.6988], ["O", 0.551, 0.1273, 0.8645], ["Ti", 0.5626, 0.8525, 0.8424], ["Ga", 0.6935, 0.1209, 0.8833], ["Ga", 0.3738, 0.7167, 0.7837], ["O", 0.7065, 0.639, 0.9142], ["O", 0.2136, 0.1854, 0.9143], ["Ga", 0.1446, 0.0078, 0.6733], ["O", 0.9886, 0.8907, 0.7006], ["O", 0.6707, 0.3122, 0.9623], ["Ti", 0.0157, 0.3625, 0.8781], ["O", 0.2726, 0.7912, 0.8], ["O", 0.2098, 0.5672, 0.7073], ["O", 0.7688, 0.8386, 0.7267], ["O", 0.3651, 0.461, 0.6945], ["O", 0.1721, 0.3409, 0.858], ["Ga", 0.4019, 0.2833, 0.8188], ["Ti", 0.8102, 0.8577, 0.6867], ["Ga", 0.3609, 0.6281, 0.891], ["O", 0.3877, 0.2656, 0.8598], ["O", 0.1733, 0.805, 0.8562], ["Ga", 0.9985, 0.6608, 0.6674]]}, "definitions": "The barrier for holes is the channel's valence edge less the insulator's, and that for electrons is the insulator's conduction edge less the channel's. By our own rule, the glass's valence edge passes over one filled level for every 20 anions, which in oxides usually puts it 0.2 to 0.7 eV under the highest, and with nitrogen can put it further. Its conduction edge passes over up to as many empty levels that are spread over fewer than ten atoms.", "run_times": ["r²SCAN and HSE06 on the channel's crystal (4 atoms): 11 s on 16 vCPUs (Intel Xeon).", "melt, quench and vibrations of the glass with PET-MAD, 6 runs (110 atoms): 2,395 to 4,242 s each on 4 vCPUs (AMD EPYC).", "r²SCAN relaxation of the glass in the DFT code, 6 runs (110 atoms): 220 to 949 s each on 16 vCPUs (AMD EPYC, Intel Xeon).", "levels of the glass in the DFT code, once with HSE06 and twice with dielectric-dependent PBE0, 6 runs (110 atoms): 337 to 811 s each on 16 vCPUs (AMD EPYC, Intel Xeon).", "melt and quench of the insulator on the channel with PET-MAD, 10 runs (298 atoms): 1,313 to 3,995 s each on 16 vCPUs (AMD EPYC).", "r²SCAN relaxation of the stack in the DFT code, 10 runs (388 atoms): 350 to 1,284 s each on 16 vCPUs (AMD EPYC, Intel Xeon)."]}